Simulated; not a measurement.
{"formula": "YTaO4", "space_group": "I4_1/a", "property": "point defect", "of": {"defect": "Mg on Y's site"}, "method": {"name": "HSE06 supercell at one k-point, with the atoms held where r²SCAN left them after a search in PBEsol, and corrected for its size", "program": "VASP 6.6.1, with our DFT code for the band gap and the permittivities, and pydefect 0.10.1 for the correction"}, "notes": ["Charges from +1 to −1 were calculated, in a supercell of 60 atoms whose images lie 9.9 Å apart. There, at one mean-value k-point, away from Γ, VASP relaxed ten defect structures with PBEsol, and then, with r²SCAN, the best at each charge that the defect held. A relaxation stops, often at its first step in the second functional, once it is predicted to gain under 4 meV more in the first or 8 meV in the second, and that gain is counted. One that runs out of steps may have up to 50 meV left. The size correction (after Kumagai and Oba) uses a static permittivity of 15 to 21 by axis.", "This Mg has no valence electron left to give once the defect's charge is −1, so at +1 the further holes are on the host's atoms. Only the nearest neighbours are listed, so longer bonds may be left out.", "In such a compound of Ta, HSE06's gap may be too wide as well as too narrow, and the levels' depths err with it.", "The remaining notes are on the crystal's structure and ground state.", "In a wide-gap oxide of Ti, V, Nb, Ta, Mo or W, the gap in r²SCAN is typically 0 to 15% below the measured edge of absorption, by our tests."], "caution": "Some of these results are doubtful; see the notes after them.", "structure": {"origin_choice": 2, "cell": {"a": 5.198, "c": 10.96}, "sites": [["Y", "4a", 0, 0.25, 0.125], ["Ta", "4b", 0, 0.25, 0.625], ["O", "16f", 0.1793, 0.0015, 0.7156]], "relaxed_in": "r²SCAN", "starting_structure": "a guess, made by putting other elements into another crystal's structure, and relaxing or resizing it with learned potentials"}, "values": {"host_band_gap_eV": 6.06, "stable_charges": [1, -1], "transition_levels": [{"charges": "+1/-1", "above_valence_band_eV": 1.1, "below_conduction_band_eV": 4.96}]}, "ground_state": {"method": "r²SCAN", "program": "our DFT code", "energy_above_hull_meV_per_atom": 15, "magnetic_order": "none"}, "notes_on_the_results": {"notes": ["VASP then ran HSE06 on three of the defect's structures and on the perfect cell, with the atoms held. Those are the states that were stable in r²SCAN or might become so, and the hybrid hasn't tested any other charge. The valence-band top is the perfect cell's highest level, moved by r²SCAN's step from its k-point to the true top, and the gap of 6.1 eV is HSE06's by our DFT code. These values leave out spin–orbit coupling, which narrows the ground state's gap by 0.02 eV.", "As the Fermi level rises through the gap, the defect's charge goes from +1 to −1. (+1/−1) lies 1.10 eV above the valence-band top and 4.96 eV below the conduction-band bottom. It takes more than one electron at once (negative U), and there the charge 0 lies 0.50 eV higher.", "Counting from the valence-band top, the study from r²SCAN's energies, in the same gap, has (+1/−1) at 0.99 eV.", "At a charge of −1, it has 8 O at 2.25 to 2.42 Å, where Y had 8 O at 2.34 to 2.37 Å. At a charge of +1, it has 7 O at 2.10 to 2.54 Å, where Y had 8 O at 2.34 to 2.37 Å (of which 1 O is now 2.63 Å away), and lies 0.3 Å off the site, and one O atom has moved 1.1 Å off its site, and two O have formed a bond of 1.49 Å.", "At a charge of +1, HSE06 leaves a force of 1.1 eV/Å, net of any in the perfect cell, on an atom, so that state might gain up to some tenths of an eV by relaxing.", "The remaining notes are on the crystal's structure and ground state.", "The crystal lies 15 meV per atom above another structure of this formula, a measured one (COD 1535553) in space group P2/c."], "on_the_method": {"known_error": "Only two deep acceptors' levels were checked, which were 0.06 and 0.13 eV deeper than measured."}}, "run_times": {"this_property": ["Our DFT code, r²SCAN single point (12 atoms, 75 k-points): 7 s on 4 vCPUs (Intel Xeon).", "Our DFT code, HSE06 single point with band energies (12 atoms, 32 k-points, bands at 4 k-points): 28 s on 16 vCPUs (Intel Xeon).", "Our DFT code, r²SCAN single point with band energies (12 atoms, 128 k-points, bands at 4 k-points): 9 s on 4 vCPUs (Intel Xeon).", "Our DFT code, r²SCAN DFPT Γ-point phonons, permittivity and Born charges with their ground state (12 atoms, 75 k-points, further k-points of its own for the field's response): 15 s on 16 vCPUs (AMD EPYC).", "pydefect, finite-size charge corrections, 18 runs: 2 to 5 s each on 4 vCPUs (Intel Xeon), summing to 49 s.", "Its runs, timed or not, include those on the perfect crystal, and the semilocal search for the defect's structures."]}}